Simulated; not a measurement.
{"formula": "SnS2", "space_group": "Fd-3m", "property": "point defect", "of": {"defect": "F on S's site"}, "method": {"name": "r²SCAN supercell at one k-point, searched from several starting structures in PBEsol, corrected for its size, and set against HSE06's band edges", "program": "VASP 6.6.1, with our DFT code for the band edges and the permittivity, and pydefect 0.10.1 for the correction", "known_error": "Twenty donors' levels were 0.15 eV from measured ones on average, but the seven deeper than 0.1 eV were 0.4 off and the worst 1.4; formation energies were 0.5 eV off for Schottky and Frenkel pairs, nearly all in halides, and a like calculation of neutral oxygen vacancies was 0.8 eV off."}, "notes": ["Charges from +1 to −1 were calculated, in a supercell of 48 atoms whose images lie 10.4 Å apart. There, at one mean-value k-point, away from Γ, VASP relaxed nine defect structures with PBEsol, and then, with r²SCAN, the best at each charge that the defect held. A relaxation stops, often at its first step in the second functional, once it is predicted to gain under 4 meV more in the first or 8 meV in the second, and that gain is counted. One that runs out of steps may have up to 50 meV left. The size correction (after Kumagai and Oba) uses a static permittivity of 12.6.", "Only the nearest neighbours are listed, so longer bonds may be left out.", "The remaining notes are on the crystal's structure and ground state.", "The gap in r²SCAN is typically 20 to 30% too narrow, by our tests."], "caution": "Some of these results are doubtful; see the notes after them.", "values": {"host_band_gap_eV": 2.08, "stable_charges": [1, 0], "further_charges_may_be_stable": true, "transition_levels": [{"charges": "+1/0", "above_valence_band_eV": null, "below_conduction_band_eV": null}], "formation_energy_with_fermi_level_at_valence_band_top_eV": {"+1": -1.12, "0": null, "-1": 3.01}, "formation_energy_with_fermi_level_in_mid_gap_eV": -0.09, "growth_for_these_energies": {"favours_the_defect": "most", "chemical_potentials_from_elements_at_0_K_eV": {"F": -3.35, "S": -0.47}, "in_equilibrium_with": ["solid Sn₂S₃ from the Materials Project", "solid Sn₇F₁₆ (structure by analogy)"]}, "unpaired_electrons": {"+1": 0, "0": 1}}, "structure": {"origin_choice": 2, "cell": {"a": 10.44}, "sites": [["Sn", "16c", 0, 0, 0], ["S", "32e", 0.2469, 0.2469, 0.2469]], "relaxed_in": "r²SCAN", "starting_structure": "a calculated one from the Materials Project"}, "ground_state": {"method": "r²SCAN", "program": "our DFT code", "energy_above_hull_meV_per_atom": 0, "magnetic_order": "none"}, "notes_on_the_results": {"notes": ["Aligned by the mean electrostatic potential, HSE06's valence-band top lies 0.36 eV below r²SCAN's, and its conduction-band bottom 0.18 eV above r²SCAN's, whose gap is 1.54 eV with the supercell's settings. These values leave out spin–orbit coupling, which hardly changes the ground state's gap. Unless it is said below, a deep level stays put while those edges move, so its depth changes by that edge's shift.", "It isn't known whether the defect can turn negative.", "At a charge of +1, it has 3 Sn at 2.34 to 2.44 Å, where S had 3 Sn at 2.58 Å, and lies 0.5 Å off the site. At a charge of 0 the defect has the localised electron. 35% of its orbital is on one Sn, with 44% in all on four S nearby. The Sn's bond to F, of 2.44 Å, lengthens by 0.37 Å, and its 5 bonds to S, of 2.52 to 2.55 Å, lengthen by between 0.03 and 0.13 Å.", "At a charge of −1 it or the atoms near it can rearrange, but the best such structure that was found misses being stable by 0.14 eV where it comes nearest: it has 2 Sn at 2.23 Å, where S had 3 Sn at 2.58 Å (of which 1 Sn is now 2.79 Å away), and lies 0.8 Å off the site.", "The following capture's numbers are only for information, and aren't settled, since the energy of one of its two charges isn't. At a charge of 0 the defect can capture a hole from the valence-band top, which frees 1.92 eV. The atoms then move, by 3.5 amu^½ Å in mass-weighted distance, and give 0.62 eV to phonons, so the emission peaks at 1.30 eV. Of that relaxation, 0.15 eV is the correction for the cell's size, mostly for the ions' polarisation beyond it. The motion and its forces are only those within the cell. By the forces that set off that motion, the phonons' mean energy is 29 meV, and so the Huang–Rhys factor is 22. That makes the band 0.32 eV wide at half its height in the cold, and 0.44 eV at 300 K. The two states' parabolas cross 0.67 eV up, which is the classical barrier to capture without light. Any error in HSE06's gap passes into these energies.", "At a charge of −1 the extra electrons spread widely from each of the search's usual starting structures that settled in PBEsol, whose conduction band lies too low. So two distorted starting structures were relaxed again at a k-point where that band lies 0.50 eV higher. The lowest structure that kept those electrons localised was relaxed in r²SCAN at the usual k-point, and kept them there too.", "At a charge of 0 the electron is loosely trapped. In our tests such ones came out up to 1.1 eV deeper than in HSE06, so that charge's energy and levels aren't settled.", "These numbers aren't settled, and are only for information. With the Fermi level at the valence-band top, the formation energy came out at 0.80 eV at a charge of 0. A localised carrier's energy is from an orbital of the distorted cell without it, and moves with its band edge from r²SCAN to HSE06. Counted from the valence-band top, the runs put the level (+1/0) at 1.92 eV.", "F₂ is taken as no richer than at 1000 K and 1 bar, and all else is at 0 K. With the Fermi level less than 1.12 eV above the valence-band top its energy is below zero, so it would form until it had pushed the Fermi level back.", "Another form of this crystal is 4 meV per atom lower, so this one may be unstable to a distortion that this supercell can't hold."]}, "run_times": {"this_property": ["Our DFT code, HSE06 single point (12 atoms, 3×3×3 k-mesh): 15 s on 16 vCPUs (AMD EPYC).", "Our DFT code, HSE06 single point with band energies (12 atoms, 3×3×3 k-mesh, bands at 1 k-point): 16 s on 16 vCPUs (AMD EPYC).", "Our DFT code, r²SCAN single point with band energies (12 atoms, 4×4×4 k-mesh, bands at 4 k-points): 7 s on 4 vCPUs (Intel Xeon 6975P-C).", "Our DFT code, r²SCAN DFPT Γ-point phonons, permittivity and Born charges with their ground state (12 atoms, 4×4×4 k-mesh, further k-points of its own for the field's response): 62 s on 4 vCPUs (Intel Xeon 6975P-C).", "pydefect, finite-size charge corrections, 15 runs: 2 to 4 s each on 4 vCPUs, summing to 40 s.", "Its runs, timed or not, include those on the perfect crystal, and any on an element, but not those behind its hull of competing phases."]}}